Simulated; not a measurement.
{"formula": "RuCu2Al3", "space_group": "P4/mmm", "property": "plasma frequency and Fermi velocity", "method": {"name": "r²SCAN", "program": "The DFT code and BoltzTraP2 26.3.1", "known_error": "In our tests on 28 metals, its plasma frequencies missed the measured ones by 13% in the median and were mostly too high, most of all in the magnets Fe and FeSn, at 1.7 and 2.6 times the measured."}, "notes": ["BoltzTraP2 interpolated the bands from 612 irreducible k-points. The sums over the Fermi surface are at 300 K, without spin–orbit coupling. The plasma frequency is Drude's, unscreened. All electrons are taken to have one mean free path λ, which isn't calculated. Correlations that make electrons heavier are left out."], "structure": {"cell": {"a": 3.014, "c": 8.641}, "sites": [["Ru", "1a", 0, 0, 0], ["Cu", "2g", 0, 0, 0.3332], ["Al", "1d", 0.5, 0.5, 0.5], ["Al", "2h", 0.5, 0.5, 0.16]], "relaxed_in": "r²SCAN", "starting_structure": "a calculated one from the Alexandria database"}, "values": {"plasma_frequency_eV": 5.56, "rms_fermi_velocity_1e5_m_per_s": 9.66, "resistivity_times_mean_free_path_1e-16_ohm_m2": 15.9, "lowest_plasma_frequency_eV": 4.3, "highest_plasma_frequency_eV": 6.09, "resistivity_times_mean_free_path_along_best_axis_1e-16_ohm_m2": 13.6, "resistivity_times_mean_free_path_along_worst_axis_1e-16_ohm_m2": 24.1}, "ground_state": {"method": "r²SCAN", "program": "dft", "energy_above_hull_meV_per_atom": 37, "magnetic_order": "none"}, "notes_on_the_results": {"notes": ["The plasma frequency is 6.09 eV in the ab plane and 4.30 along c, with a root mean square of 5.56. On their own k-mesh, these sums have 0.17 states per eV and atom at the Fermi level.", "The resistivity times λ is 13.6 × 10⁻¹⁶ Ω m² in the ab plane and 24.1 along c, with a harmonic mean of 15.9."]}, "run_times": {"this_property": ["r²SCAN single point with band energies, 4 runs (6 atoms, 588 k-points): from 10 s (bands at 243 k-points) to 17 s (bands at 320 k-points) on 4 vCPUs (AMD EPYC), summing to 54 s.", "r²SCAN single point with band energies (6 atoms, 588 k-points, bands at 612 k-points): 7 s on 16 vCPUs (AMD EPYC).", "BoltzTraP2, band interpolation and Boltzmann transport, 3 runs (6 atoms, 5 bands): from 9 s (105 irreducible k-points) to 13 s (612 irreducible k-points) on 4 vCPUs (Intel Xeon), summing to 31 s.", "Together these used 7.5 vCPU-minutes."]}}